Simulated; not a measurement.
{"material": "amorphous Ge₂₈Sb₁₉Se₂₇Te₂₆", "family": "infrared chalcogenide glasses", "design": {"base": "Ge", "second": "Te", "second_percent": 26, "third": "Sb", "third_percent": 19, "fourth": "Se", "fourth_percent": 27}, "nominal_atomic_percent": {"Ge": 28.0, "Sb": 19.0, "Se": 27.0, "Te": 26.0}, "method": "One cell of this glass, which learned potentials quenched from the melt and DFT then relaxed. One cell's values scatter about the glass's. The melts were cooled under a load, which was chosen to bring six trial glasses near their measured densities. So fast a quench leaves more disorder than a real glass has, and the composition may really crystallise or unmix. VASP then calculated the cells in r²SCAN+rVV10 at one k-point, without spin. A cell counts as relaxed if no force is over 0.15 eV/Å. A learned potential proposes how the ions follow a strain or a field, and directions in which it slides are pinned. That can leave one cell's modulus a fifth too high. The moduli are Voigt's averages, an upper bound. Neighbours are counted within 0.4 Å of the sum of their covalent radii but not across four-membered rings, and their means are over the atoms. The mean bond length averages each kind of bond's median. The formation energy is from the elements' crystals and molecules, whose runs had their own cutoff and k-meshes, with no correction. The electrons' responses are plain r²SCAN's. The spectrum is of independent electrons on a finer mesh, with the empty bands raised by HSE06's shift. Tauc's line is fitted where α is 100,000 to 400,000 per cm. The index is at 1550 nm, from that spectrum alone. The index leaves out the defects' absorption, below the Tauc gap or under 0.25 eV in r²SCAN. A nearly gapless cell's index can be a fifth from the others'.", "check_against_measurements": {"summary": "Against measurements on chalcogenide films and glasses, this method's mean error, and its root-mean-square error in a change, were: density 3% low and 4% (32 cases, and 1 with no value); Young's modulus 14% low and 20% (32 cases); index 7% high and 11% (18 cases); dielectric constant κ 4% high and 24% (8 cases, and 2 with no value); Tauc gap 22% low and 29% (27 cases). Over amorphous materials of all sorts, they were 1% high and 2% for 50 bond lengths, and 1% high and 13% for 53 coordination numbers. Between like materials the Tauc gap did no better than predicting no change. There were too few cases to judge dielectric constant κ. No formation energy or thermal conductivity was compared.", "properties": {"density": {"bar": "met", "least_change_taken_as_resolved": "10%"}, "Young's modulus": {"bar": "missed, with an error in a change of 20%, against a bar of 13% and 44% for predicting no change", "least_change_taken_as_resolved": "22%"}, "refractive index": {"bar": "missed, with an error in a change of 11%, against a bar of 3.5% and 22% for predicting no change", "least_change_taken_as_resolved": "13%"}, "mean bond length": {"bar": "missed, with an error in a change of 2.7% among films, against a bar of 2% and 22% for predicting no change", "least_change_taken_as_resolved": "4%"}, "mean coordination number": {"bar": "missed, with an error in a change of 13% (15% among films), against a bar of 10% and 69% for predicting no change", "least_change_taken_as_resolved": "17%"}}, "failed": {"Tauc gap, between like materials": "an error in a change of 29%, against a bar of 9% and 24% for predicting no change"}}, "atoms_in_the_cell": {"Ge": 29, "Sb": 20, "Se": 28, "Te": 27}, "density_g_per_cm3": 5.339, "youngs_modulus_gpa": 22.358, "mean_coordination": 2.904, "mean_bond_length_angstrom": 2.701, "formation_energy_ev_per_atom": -0.05, "bulk_modulus_gpa": 19.174, "shear_modulus_gpa": 8.562, "failures": [], "structure_from_the_learned_potential": {"cubic_cell_side_angstrom": 14.633, "positions_angstrom": {"Ge": [[2.513, 10.324, 4.156], [0.691, 6.361, 12.877], [7.013, 7.868, 6.206], [0.687, 8.592, 1.165], [11.663, 2.45, 2.7], [5.595, 11.071, 4.885], [12.655, 6.172, 1.307], [4.036, 8.961, 12.508], [4.749, 8.951, 1.156], [6.171, 1.857, 10.849], [1.663, 6.383, 1.771], [4.333, 3.302, 2.8], [10.374, 2.157, 7.384], [0.067, 3.838, 9.998], [6.955, 6.773, 13.319], [3.896, 11.528, 7.751], [10.617, 12.874, 14.296], [9.646, 9.728, 12.033], [8.186, 7.59, 9.584], [13.253, 0.824, 6.637], [2.565, 11.526, 11.515], [14.413, 11.68, 7.294], [12.082, 3.711, 13.301], [9.397, 10.032, 4.892], [8.56, 3.28, 12.862], [8.177, 2.934, 3.935], [7.552, 13.077, 2.769], [9.866, 5.2, 0.885], [11.955, 13.204, 1.841]], "Sb": [[14.284, 2.693, 3.474], [10.377, 9.492, 1.084], [2.0, 1.029, 12.336], [7.839, 2.274, 6.488], [4.113, 0.091, 14.11], [11.266, 9.48, 8.171], [5.05, 4.424, 6.189], [12.103, 12.845, 10.744], [5.873, 0.035, 6.307], [7.691, 5.021, 8.589], [0.159, 7.613, 8.764], [0.935, 1.865, 0.819], [8.012, 13.572, 11.832], [13.487, 8.732, 4.935], [9.9, 3.395, 9.744], [2.189, 0.849, 6.338], [4.092, 0.096, 10.158], [3.488, 5.855, 9.838], [0.138, 12.645, 0.111], [7.589, 1.449, 1.787]], "Se": [[12.405, 10.973, 5.829], [14.259, 6.058, 3.206], [8.27, 1.3, 9.654], [0.382, 0.808, 8.227], [3.138, 13.039, 5.893], [2.271, 12.627, 9.305], [4.537, 6.944, 13.96], [2.481, 8.059, 10.774], [14.029, 4.584, 14.429], [5.281, 1.108, 3.066], [12.357, 3.007, 6.252], [6.842, 1.079, 13.063], [4.614, 12.691, 12.438], [13.286, 8.162, 14.57], [10.398, 14.53, 12.481], [10.492, 7.886, 10.322], [9.496, 11.418, 2.802], [10.433, 5.419, 12.924], [10.841, 2.5, 0.367], [13.204, 0.116, 0.212], [10.237, 4.18, 3.65], [3.343, 3.272, 0.66], [0.837, 13.252, 12.245], [13.415, 10.522, 9.396], [7.557, 12.75, 5.295], [1.666, 5.609, 7.941], [7.094, 9.07, 4.141], [3.983, 1.838, 8.078]], "Te": [[13.009, 2.191, 11.447], [10.92, 8.068, 3.523], [2.181, 14.028, 1.65], [2.168, 4.196, 11.807], [10.516, 0.231, 3.411], [9.667, 11.619, 9.998], [6.175, 13.105, 8.621], [14.278, 14.588, 4.38], [13.469, 6.131, 10.908], [8.154, 11.85, 14.113], [8.219, 7.698, 0.979], [11.172, 14.273, 7.641], [1.436, 9.571, 6.595], [3.418, 7.816, 3.295], [2.465, 10.074, 14.55], [8.882, 6.112, 6.083], [7.666, 9.622, 7.965], [6.949, 8.895, 11.549], [0.06, 10.517, 2.863], [5.204, 11.86, 2.367], [7.215, 4.111, 0.444], [2.653, 4.037, 4.645], [6.485, 4.447, 11.408], [4.605, 7.147, 6.853], [6.356, 4.954, 3.618], [12.289, 11.173, 13.028], [12.473, 6.941, 7.205]]}}, "structure_relaxed_by_dft": {"cubic_cell_side_angstrom": 14.692, "positions_angstrom": {"Ge": [[2.837, 10.466, 4.489], [0.564, 6.533, 12.919], [6.845, 7.85, 6.487], [1.015, 8.814, 1.163], [11.875, 2.558, 2.774], [5.712, 10.866, 5.05], [12.961, 6.294, 1.476], [4.126, 9.03, 12.312], [5.069, 9.149, 0.879], [6.083, 1.407, 11.143], [2.11, 6.495, 1.18], [4.518, 3.132, 2.997], [10.259, 1.822, 7.505], [14.27, 4.191, 10.063], [7.215, 7.101, 13.01], [3.535, 11.609, 7.664], [10.872, 12.937, 14.468], [9.952, 9.579, 11.794], [7.607, 7.969, 9.705], [13.397, 1.204, 6.76], [1.97, 11.76, 11.212], [14.516, 11.8, 7.288], [12.022, 3.743, 13.329], [9.475, 9.616, 5.009], [8.616, 3.146, 12.908], [8.171, 2.964, 3.941], [7.695, 12.801, 2.549], [9.827, 5.099, 1.01], [12.208, 13.345, 1.935]], "Sb": [[0.018, 3.133, 3.649], [10.221, 9.308, 1.117], [2.766, 0.936, 12.934], [7.796, 1.966, 6.387], [4.49, 13.54, 13.885], [11.197, 9.626, 7.786], [5.678, 4.183, 7.093], [12.213, 12.894, 10.793], [5.87, 14.513, 5.791], [7.715, 4.948, 9.094], [14.635, 7.778, 8.99], [1.114, 2.14, 0.999], [8.233, 13.299, 11.955], [13.699, 8.848, 4.796], [9.634, 2.801, 9.93], [2.43, 1.225, 6.657], [3.87, 0.313, 10.126], [3.223, 5.937, 9.981], [0.307, 12.949, 0.18], [7.926, 1.437, 1.776]], "Se": [[12.388, 10.939, 5.615], [0.327, 6.071, 2.943], [8.037, 0.712, 9.821], [0.454, 1.892, 8.245], [2.968, 12.765, 5.537], [1.703, 12.868, 8.971], [4.746, 6.917, 13.41], [2.198, 8.19, 10.884], [13.941, 4.707, 14.411], [5.456, 0.947, 2.646], [11.99, 3.118, 6.44], [6.515, 0.553, 13.399], [4.412, 12.539, 11.407], [13.505, 8.362, 0.173], [10.439, 14.555, 12.633], [10.095, 7.887, 9.94], [9.633, 11.172, 2.985], [10.158, 5.202, 12.783], [10.879, 2.575, 0.443], [13.351, 0.304, 0.389], [10.198, 4.236, 3.638], [3.315, 3.732, 1.05], [0.907, 13.859, 12.372], [13.309, 10.682, 9.311], [7.654, 12.693, 5.139], [1.364, 5.732, 8.127], [7.098, 8.838, 4.282], [3.85, 2.826, 8.55]], "Te": [[12.977, 2.192, 11.563], [10.88, 7.816, 3.539], [2.248, 14.369, 1.831], [1.753, 4.213, 11.775], [10.671, 0.283, 3.428], [9.76, 11.726, 9.988], [5.739, 13.29, 8.318], [0.055, 0.341, 4.692], [13.137, 6.547, 11.161], [8.521, 11.672, 14.354], [7.939, 7.623, 0.949], [11.565, 14.209, 7.609], [1.298, 9.512, 6.65], [3.917, 7.605, 2.803], [2.651, 10.353, 14.344], [8.779, 6.113, 6.499], [7.136, 9.975, 7.964], [7.17, 9.613, 11.887], [0.545, 10.767, 2.95], [5.241, 11.555, 2.456], [7.339, 4.005, 0.448], [2.74, 3.576, 4.969], [6.231, 3.943, 11.585], [4.475, 6.909, 6.876], [6.35, 4.877, 3.677], [12.611, 11.322, 13.152], [12.514, 7.153, 7.093]]}}, "run_times": ["melt and quench on a learned NEP in LAMMPS, and an anneal on PET-MAD-S 1.6, 6 runs (96 to 104 atoms): 789 to 1,044 s each on 4 vCPUs (AMD EPYC).", "r²SCAN+rVV10 relaxation in VASP, 6 runs (96 to 104 atoms): 746 to 2,915 s each on 16 vCPUs (AMD EPYC, Intel Xeon).", "r²SCAN response to a field in VASP, 3 runs (96 to 104 atoms): 1,631 to 5,973 s each on 16 vCPUs (AMD EPYC, Intel Xeon).", "r²SCAN+rVV10 force constants in VASP, 2 runs (96 to 104 atoms): 694 to 702 s each on 16 vCPUs (AMD EPYC, Intel Xeon).", "r²SCAN+rVV10 elastic constants in VASP, 6 runs (96 to 104 atoms): 692 to 1,497 s each on 16 vCPUs (AMD EPYC, Intel Xeon).", "HSE06 levels in VASP, 4 runs (96 to 104 atoms): 147 to 268 s each on 16 vCPUs (AMD EPYC, Intel Xeon).", "r²SCAN optical spectrum in VASP, 4 runs (96 to 104 atoms): 448 to 1,194 s each on 16 vCPUs (AMD EPYC, Intel Xeon).", "r²SCAN response to a field in VASP, with no result: 57 s on 16 vCPUs (Intel Xeon)."]}